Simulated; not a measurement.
{"formula": "AgInW2O8", "space_group": "P2/c", "property": "pair of antisites", "of": {"defect": "Ag and In on each other's sites", "charge": 0}, "method": {"name": "r²SCAN supercell, relaxed in a fixed cell", "program": "dft", "known_error": "It wasn't checked against measurement; in our tests larger cells changed it by up to 0.52 eV, and may change it by more where the two atoms aren't neighbours or leave their sites."}, "notes": ["Two nearby atoms of unlike elements, from among Ag, In and W, were exchanged in a supercell of 96 atoms that repeats every 11.6 Å, and all atoms were relaxed in the fixed cell.", "Only the neutral defect was calculated, though in a crystal with a gap a charged one may cost less.", "The values leave out spin–orbit coupling.", "The remaining notes are on the crystal's structure and ground state.", "r²SCAN puts Cu's and Ag's filled d levels too high, so such a compound's gap is typically 0.8 to 1.5 eV too narrow, and can close."], "values": {"energy_to_exchange_two_nearby_atoms_eV": 0.95}, "structure": {"cell": {"a": 10.271, "b": 5.84, "c": 5.039, "beta": 90.84}, "sites": [["Ag", "2e", 0, 0.186, 0.25], ["In", "2f", 0.5, 0.1858, 0.25], ["W", "4g", 0.2597, 0.3223, 0.7549], ["O", "4g", 0.1476, 0.1319, 0.6197], ["O", "4g", 0.1714, 0.4051, 0.0622], ["O", "4g", 0.369, 0.3961, 0.4514], ["O", "4g", 0.3847, 0.1234, 0.8963]], "relaxed_in": "r²SCAN", "starting_structure": "a calculated one from the Materials Project"}, "ground_state": {"method": "r²SCAN", "program": "dft", "energy_above_hull_meV_per_atom": 0, "magnetic_order": "none"}, "notes_on_the_results": {"notes": ["The cheapest pair is Ag–In (5.14 Å), whose exchange takes 0.95 eV.", "The mean distance to the atoms that were nearest to each site goes from 2.43 to 2.23 Å with In on Ag's site (6 O) and from 2.18 to 2.36 Å with Ag on In's site (6 O, which end at 2.23 to 2.51 Å). The only distance that shortens by 0.4 Å or more, to under 3.6 Å, is O–O, from 3.75 to 3.31 Å.", "The crystal's gap in r²SCAN is 2.41 eV, and the swap leaves 4.0 electrons in it, about 0.3 eV above the valence band. Its empty levels lie down to about 0.1 eV under the conduction band.", "A learned potential (PET-OMat) gave DFT its first guess, and found no other low minimum by pushing the atoms around this pair, leaving aside any in which it goes back. Further pairs were relaxed only with that potential, which puts In–W (3.86 Å), In–W (3.66 Å), In–W (3.79 Å) and 5 more higher, though it can misrank them."]}, "run_times": {"this_property": ["The learned potential PET-OMat, relaxations of a supercell with an antisite pair (96 atoms, 9 defect positions): 3.4 min on 16 vCPUs (AMD EPYC).", "r²SCAN relaxation in a fixed cell, 2 runs (96 atoms, 4 k-points, 6 steps): 30 to 32 s each on 16 vCPUs (AMD EPYC).", "r²SCAN single point, 3 runs (96 atoms): from 29 s (4 k-points, spin-polarised) to 55 s (16 k-points) on 16 vCPUs (AMD EPYC), summing to 2.0 min.", "r²SCAN single point, 2 runs (24 atoms): 10 s (16 k-points) and 17 s (64 k-points) on 4 vCPUs (AMD EPYC).", "Together these used 1.7 vCPU-hours.", "Its runs, timed or not, include those on the perfect crystal."]}}